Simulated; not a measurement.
{"formula": "AgBOF2", "space_group": "P2_1/c", "property": "spin–orbit splittings at the band edges", "method": {"name": "r²SCAN with spin–orbit coupling", "program": "dft", "known_error": "In our tests on 11 semiconductors with no atom heavier than tellurium, r²SCAN's split-off energies were typically 5% under the measured ones (in Carrier and Wei, arXiv:cond-mat/0403409), while its gaps are usually too narrow, and its spin splittings have had only one test against measurement (Sakano et al., arXiv:1205.3005)."}, "notes": ["The bands, and so the gap, were made self-consistent with spin–orbit coupling, with no atom moved.", "The crystal has an inversion, which with time reversal keeps every level twofold, so no band's spins are split.", "Coordinates of k are in the reciprocal axes of the conventional cell.", "The remaining notes are on the crystal's structure and ground state.", "r²SCAN puts Cu's and Ag's filled d levels too high, so such a compound's gap is typically 1 to 2 eV too narrow, and can close."], "values": {"r²SCAN_gap_without_the_coupling_eV": 2.76, "r²SCAN_gap_with_the_coupling_eV": 2.7, "valence_top_at": "near k = (0.5, 0.42, 0)", "conduction_bottom_at": "Γ", "valence_spin_splitting_meV": 0, "valence_spin_splitting_coefficient_α_eV_Å": 0, "conduction_spin_splitting_meV": 0, "conduction_spin_splitting_coefficient_α_eV_Å": 0}, "structure": {"cell": {"a": 9.39, "b": 6.569, "c": 14.519, "beta": 128.65}, "sites": [["Ag", "4e", 0.1029, 0.0763, 0.4159], ["Ag", "4e", 0.2883, 0.5699, 0.581], ["Ag", "4e", 0.3224, 0.7527, 0.843], ["B", "4e", 0.1052, 0.1066, 0.1805], ["B", "4e", 0.2976, 0.1266, 0.6881], ["B", "4e", 0.3593, 0.2437, 0.8736], ["O", "4e", 0.1873, 0.1949, 0.134], ["O", "4e", 0.2239, 0.0976, 0.3079], ["O", "4e", 0.3455, 0.0821, 0.8016], ["F", "4e", 0.0472, 0.5941, 0.6341], ["F", "4e", 0.0618, 0.7144, 0.3635], ["F", "4e", 0.1994, 0.5477, 0.1113], ["F", "4e", 0.3431, 0.1593, 0.9578], ["F", "4e", 0.4569, 0.146, 0.6972], ["F", "4e", 0.4602, 0.669, 0.0565]], "relaxed_in": "r²SCAN", "starting_structure": "a guess, made by putting other elements into another crystal's structure, and relaxing or resizing it with learned potentials"}, "ground_state": {"method": "r²SCAN", "program": "dft", "energy_above_hull_meV_per_atom": 0, "magnetic_order": "none"}, "notes_on_the_results": {"notes": ["Without the coupling, neither edge is a threefold level that lies clear of the other bands, so no split-off energy is given."]}, "run_times": {"this_property": ["r²SCAN+SOC single point with band energies (60 atoms, 18 k-points, with a search for the band edges over many further k-points): 76 s on 16 vCPUs (Intel Xeon)."]}}